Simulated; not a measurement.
{"formula": "C21H25NO6", "space_group": "P1", "property": "Bader charges", "method": {"name": "r²SCAN+rVV10, with Bader's analysis of the density", "program": "our DFT code", "known_error": "In our tests on over 100 crystals, our DFT code's and VASP's mean charges of an element differed by 0.01 e in the median, and by about 0.3 e at most, in perchlorates, where our DFT code's match a calculation with all the electrons."}, "notes": ["Sites are numbered by element in the order of the structure's list, and are given only where an element's atoms differ by 0.05 e or more.", "A Bader charge is not an oxidation state: in a salt it's usually smaller, and in an alloy it also counts how the atoms share the space.", "Our own script averages the atoms' charges, and gives any maximum of the density on a bond between two like atoms of a non-metal or metalloid to those atoms.", "The remaining notes are on the crystal's structure and ground state.", "In a crystal of molecules, the gap in r²SCAN+rVV10 was typically 35 to 45% narrower than by G₀W₀ in our tests."], "structure": {"cell": {"a": 5.147, "b": 9.747, "c": 10.581, "alpha": 65.16, "beta": 84.31, "gamma": 80.94}, "sites": [["C", "1a", 0, 0, 0], ["C", "1a", 0.0052, 0.6117, 0.2747], ["C", "1a", 0.0286, 0.8473, 0.11], ["C", "1a", 0.1115, 0.6116, 0.6708], ["C", "1a", 0.1749, 0.2396, 0.2575], ["C", "1a", 0.2268, 0.6642, 0.289], ["C", "1a", 0.2551, 0.9617, 0.4242], ["C", "1a", 0.3783, 0.1055, 0.3351], ["C", "1a", 0.4182, 0.1784, 0.5266], ["C", "1a", 0.4265, 0.4168, 0.6508], ["C", "1a", 0.4551, 0.6628, 0.9381], ["C", "1a", 0.5067, 0.2452, 0.7118], ["C", "1a", 0.5006, 0.7816, 0.8099], ["C", "1a", 0.5831, 0.0756, 0.2331], ["C", "1a", 0.6302, 0.529, 0.9818], ["C", "1a", 0.7174, 0.2074, 0.8172], ["C", "1a", 0.7154, 0.7642, 0.7248], ["C", "1a", 0.7874, 0.037, 0.8983], ["C", "1a", 0.8455, 0.5114, 0.8972], ["C", "1a", 0.878, 0.7298, 0.1582], ["C", "1a", 0.8868, 0.6282, 0.7668], ["H", "1a", 0.0016, 0.2476, 0.323], ["H", "1a", 0.048, 0.6569, 0.5636], ["H", "1a", 0.1154, 0.2239, 0.1687], ["H", "1a", 0.1219, 0.9777, 0.505], ["H", "1a", 0.1439, 0.9339, 0.3575], ["H", "1a", 0.2736, 0.6707, 0.6727], ["H", "1a", 0.2599, 0.3464, 0.2176], ["H", "1a", 0.2834, 0.6738, 1.0028], ["H", "1a", 0.3825, 0.6165, 0.3624], ["H", "1a", 0.334, 0.191, 0.7653], ["H", "1a", 0.4075, 0.866, 0.4718], ["H", "1a", 0.3663, 0.8872, 0.7747], ["H", "1a", 0.4867, 0.0441, 0.1637], ["H", "1a", 0.5988, 0.4371, 0.0826], ["H", "1a", 0.6131, 0.9842, 0.9532], ["H", "1a", 0.641, 0.2589, 0.8897], ["H", "1a", 0.6784, 0.1768, 0.1708], ["H", "1a", 0.7337, 0.9825, 0.2888], ["H", "1a", 0.6979, 0.7295, 0.1145], ["H", "1a", 0.7901, 0.1945, 0.5707], ["H", "1a", 0.7469, 0.8562, 0.6237], ["H", "1a", 0.8597, 0.9816, 0.8278], ["H", "1a", 0.8915, 0.2607, 0.7639], ["H", "1a", 0.9418, 0.503, 0.3415], ["H", "1a", 0.9786, 0.4058, 0.9306], ["O", "1a", 0.1455, 0.0926, 0.9905], ["O", "1a", 0.1799, 0.1946, 0.551], ["O", "1a", 0.2068, 0.4521, 0.7148], ["O", "1a", 0.2432, 0.8066, 0.1908], ["O", "1a", 0.5486, 0.5091, 0.5593], ["O", "1a", 0.5362, 0.1419, 0.424], ["N", "1a", 0.598, 0.1933, 0.6038]], "relaxed_in": "r²SCAN+rVV10", "starting_structure": "a measured one from the Crystallography Open Database"}, "values": {"mean_charges_e": {"C": 0.31, "H": 0.07, "O": -1.19, "N": -1.28}, "charges_of_unlike_sites_e": {"C1": 1.04, "C2": 0.0, "C3": 0.39, "C4": 0.44, "C5": -0.02, "C6": 0.41, "C7": -0.02, "C8": 0.44, "C9": 2.14, "C10": 1.65, "C11": -0.05, "C12": 0.42, "C13": -0.05, "C14": -0.02, "C15": -0.04, "C16": 0.03, "C17": -0.05, "C18": -0.02, "C19": -0.03, "C20": -0.02, "C21": -0.02, "H1": 0.04, "H2": 0.06, "H3": 0.03, "H4": 0.03, "H5": 0.03, "H6": 0.08, "H7": 0.01, "H8": 0.06, "H9": 0.17, "H10": 0.09, "H11": 0.02, "H12": 0.04, "H13": 0.06, "H14": 0.04, "H15": 0.05, "H16": 0.03, "H17": 0.01, "H18": 0.01, "H19": 0.11, "H20": 0.49, "H21": 0.05, "H22": 0.05, "H23": 0.06, "H24": 0.11, "H25": 0.08, "O1": -1.19, "O2": -1.28, "O3": -1.15, "O4": -1.15, "O5": -1.24, "O6": -1.15}, "mean_basin_volumes_Å3": {"C": 9.3, "H": 6.3, "O": 16.0, "N": 13.6}}, "ground_state": {"method": "r²SCAN+rVV10", "program": "our DFT code", "energy_above_hull_meV_per_atom": 178, "magnetic_order": "none"}, "notes_on_the_results": {"notes": ["The basins leave out 3% of the cell, where the density is under 0.001 electrons per bohr³.", "The remaining notes are on the crystal's structure and ground state.", "Its volume ends 6% smaller than in the measured structure from which it began. The calculation leaves out thermal and zero-point expansion."]}, "run_times": {"this_property": ["Our DFT code, r²SCAN+rVV10 single point with Bader charges (53 atoms, 96 k-points): 57 s on 16 vCPUs (AMD EPYC)."]}}